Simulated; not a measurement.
{"formula": "Li3CuNp2Se6", "space_group": "C2/m", "property": "Bader charges", "method": {"name": "r²SCAN, with Bader's analysis of the density", "program": "our DFT code", "known_error": "In our tests on over 100 crystals, our DFT code's and VASP's mean charges of an element differed by 0.01 e in the median, and by about 0.3 e at most, in perchlorates, where our DFT code's match a calculation with all the electrons."}, "notes": ["A Bader charge is not an oxidation state: in a salt it's usually smaller, and in an alloy it also counts how the atoms share the space.", "Our own script averages the atoms' charges, and gives any maximum of the density on a bond between two like atoms of a non-metal or metalloid to those atoms.", "The values leave out spin–orbit coupling.", "The remaining notes are on the crystal's structure and ground state.", "A partly filled 5f shell has several states in r²SCAN, and a calculation can end in one that is up to 0.1 eV per atom above the lowest, with another gap and another ranking of the magnetic orders.", "The ground state's moments on neptunium are the spins alone, without the orbital moments that spin–orbit coupling brings. The real moments on neptunium, and their order, may be quite different, or they may vanish.", "r²SCAN puts the filled 5f levels of neptunium too high and the empty ones too low, so the real gap may be much wider than r²SCAN's.", "r²SCAN can choose the wrong magnetic order, or give one to a crystal that really has none."], "values": {"mean_charges_e": {"Li": 0.91, "Cu": 0.55, "Np": 1.89, "Se": -1.18}, "mean_basin_volumes_Å3": {"Li": 4.0, "Cu": 14.3, "Np": 19.9, "Se": 33.4}}, "structure": {"cell": {"a": 6.896, "b": 11.956, "c": 6.861, "beta": 109.52}, "sites": [["Li", "2a", 0, 0, 0], ["Li", "4g", 0, 0.3326, 0], ["Cu", "2d", 0, 0.5, 0.5], ["Np", "4h", 0, 0.1666, 0.5], ["Se", "4i", 0.2549, 0, 0.7493], ["Se", "8j", 0.2469, 0.3359, 0.7493]], "relaxed_in": "r²SCAN", "starting_structure": "a calculated one from the Alexandria database"}, "ground_state": {"method": "r²SCAN", "program": "our DFT code", "energy_above_hull_meV_per_atom": 59, "magnetic_order": "antiferromagnetic"}, "run_times": {"this_property": ["Our DFT code, r²SCAN single point with Bader charges (24 atoms, 80 k-points, spin-polarised): 9.1 min on 16 vCPUs (Intel Xeon)."]}}